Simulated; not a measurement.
{"formula": "CoPd9Cu2", "space_group": "P4/mmm", "property": "orbital make-up of the electronic states", "method": {"name": "r²SCAN, with Löwdin's projections of the states", "program": "our DFT code", "known_error": "In our tests on 61 crystals, our DFT code and VASP agreed within 0.05 eV on a centre and 1 point on a share nine times in ten, but another choice of orbitals often changes a share by 10 to 60% of itself, and typically moves a centre by 0.1 eV, or by 0.3 for an early metal's d and 0.7 for a metal's p."}, "notes": ["Our DFT code projects the states on free atoms' orbitals, made orthogonal by Löwdin's method, and our own script averages over energy, so counts and shares are approximate.", "A shell's centre is the mean energy of the middle 80% of its filled states, over all its element's atoms, and its marks are the means around their 10% and 90% points. Its count includes its share of the bonds, so a formally empty shell has one too.", "Energies are from the Fermi level, and states are counted down to −12 eV. A shell may have gaps between its marks, so its centre is a mean and needn't be a level. Weight in a distant band can pull a mark far out, and the centre too.", "Densities of states are of both spins, and are converged to about 5%, except beside narrow peaks and in dips. Those at the Fermi level are averaged over about 0.1 eV, so beside a steep edge they take in its tail.", "The rest of the states lies in shells that aren't named, such as most elements' outer s, or in no orbital, as between the atoms. Most metals' empty p shells aren't projected on, so their neighbours' counts and shares take in part of that weight.", "The remaining notes are on the crystal's structure and ground state.", "r²SCAN puts the magnetic metals Cr, Fe and Co too low in energy beside many of their compounds, so one that has been made can seem unstable, most of all where that element is among its competing phases.", "r²SCAN can give a metal moments that are too large, or that the real one lacks, and can choose the wrong order."], "caution": "The crystal's structure or ground state is in some doubt; see the notes after the results.", "values": {"filled_shells": {"Co 3d": {"electrons_per_atom": 7.5, "centre_eV": -2.91, "lower_mark_eV": -4.9, "upper_mark_eV": -0.7}, "Pd 4d": {"electrons_per_atom": 9.3, "centre_eV": -2.74, "lower_mark_eV": -4.8, "upper_mark_eV": -0.7}, "Cu 3d": {"electrons_per_atom": 9.8, "centre_eV": -2.1, "lower_mark_eV": -3.7, "upper_mark_eV": -0.8}}, "states_at_the_fermi_level_per_eV_per_atom": 0.91, "mean_states_per_eV_per_atom_in_ranges_from_the_fermi_level": {"−1.5 to 0 eV": 1.7, "−0.3 to 0 eV": 1.01, "0 to 0.3 eV": 0.78, "0 to 1.5 eV": 0.5}, "shares_at_the_fermi_level_percent": {"Pd 4d": 80, "Co 3d": 6, "Cu 3d": 3, "the rest": 11}, "states_at_the_fermi_level_per_eV_per_atom_of_its_element": {"Co 3d": 0.61, "Pd 4d": 0.97, "Cu 3d": 0.16}}, "structure": {"cell": {"a": 3.843, "c": 11.534}, "sites": [["Co", "1a", 0, 0, 0], ["Pd", "1c", 0.5, 0.5, 0], ["Pd", "2e", 0, 0.5, 0.5], ["Pd", "2h", 0.5, 0.5, 0.3332], ["Pd", "4i", 0, 0.5, 0.1664], ["Cu", "2g", 0, 0, 0.3345]], "relaxed_in": "r²SCAN", "starting_structure": "a calculated one from the Alexandria database"}, "ground_state": {"method": "r²SCAN", "program": "our DFT code", "energy_above_hull_meV_per_atom": 17, "magnetic_order": "ferromagnetic", "kind_of_order_is_decided_in_this_method": false}, "notes_on_the_results": {"notes": ["Within 1.5 eV of the Fermi level the density of states, per eV and atom and averaged over about 0.1 eV, is highest (2.29) at −0.80 eV. Within 1.5 eV of the Fermi level it is lowest (0.27) at the upper end of that range.", "The remaining notes are on the crystal's structure and ground state.", "The magnetic order is undecided, since the lowest states are too close to rank with confidence."]}, "run_times": {"this_property": ["Our DFT code, r²SCAN single point with density of states (12 atoms, 243 k-points, 1,734-point k-mesh for the density of states, spin-polarised): 42 s on 16 vCPUs (AMD EPYC)."]}}